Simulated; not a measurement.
{"material": "amorphous La₂Si₂O₇", "defect": "O vacancy", "method": "These results are calculated by density functional theory, in the hybrid HSE06 unless a key names another functional. The film is modelled by 6 periodic cells, with no surface, which were chosen from 8 for a low energy, a wide gap and few dangling bonds. First the learned potential PET-MAD-S 1.6 quenched them from the melt at about 70 K/ps, with springs to keep hot anions from pairing. r²SCAN then aged each by keeping whichever of over 100 local disturbances lowered it, and r²SCAN+rVV10 relaxed it to zero stress. Plain r²SCAN then relaxed its atoms once more. Each site is a random O atom of a cell. The film only relaxes about the defect, and isn't melted or annealed with it. The search can move the defect by a bond or more, and to another place at each charge. Our plane-wave PAW DFT code relaxed each charge at fixed volume and spin, first in r²SCAN (500 eV) from distorted starts and from the neighbouring charges' structures, and then in HSE06 (450 eV) from the best of those, at Γ. Spin–orbit coupling and zero-point motion are left out. Charged cells have Kumagai and Oba's correction, and vertical levels that of Gake et al., both in our own code, with the film's dielectric constants from perturbation theory in r²SCAN, at Γ in one to three of its cells.", "known_error": "In our tests, mostly on vacancies, H and main-group guests in oxides and nitrides, a site's thermodynamic level in HSE06 moved by 0.05 eV in VASP at the same structures (root mean square), by 0.2 in a cell four times as large, and by 0.2 with 60% more starts, which moved a mean of six sites by 0.1. Most hardly moved, and a few by 1 eV or more. Those starts moved HSE06's vertical levels by 0.4 eV, and formation energies in both HSE06 and r²SCAN by 0.2, apart from two sites in Si₃N₄. Where we compared them, HSE06's gaps of such cells lay from about 1.5 eV under measured ones (SiO₂ and AlN) to about 1 over (Nb₂O₅), so whether a level near an edge is in a real film's gap isn't settled.", "check_against_measurements": "In HSE06, eleven vertical levels in amorphous oxides were 0.9 eV from measured absorption, photoemission and detrapping energies (root mean square), which misses our bar of 0.6, though an absorption also has the attraction that these leave out. The error in a change was 1.2 eV, against 2.1 for predicting none. HSE06's thermodynamic levels in two silicate glasses failed against redox potentials in melts: under 80% of pairs were in order, and changes were worse than predicting none. A melt compensates each charge and these cells don't, and the errors follow the defect's charge, by about 1 eV for each unit.", "definitions": "A level is the Fermi level at which two relaxed charges are equal in energy, whatever barrier lies between them. A vertical level keeps the atoms of its first charge, and has no attraction between electron and hole. Each method's edges are its own highest filled and lowest empty levels of the same cell with nothing added. They can be tail states, and they and the film's own traps can lie on the miscoordinated atoms that a fast quench leaves. U is the level at which a charge gains an electron less that at which it loses one. It is given only at sites where every carrier is on or beside the defect, so its mean needn't be the difference of the mean levels. A carrier counts as spread if under about half of it lies in a sphere of 15 atoms' volume. So small a cell can't hold a shallow, hydrogen-like state. A state with no unpaired electron is spin-restricted. Each method has its own state of each charge, which is the lowest that it found, except that one with a spread carrier has to be 0.7 eV lower to count, and one with a carrier trapped elsewhere 0.5 eV. Charges that weren't tried can be lower, as the film itself can trap further carriers. A bond is any contact within 0.45 Å of the covalent radii's sum that no third atom bridges at over 80°. Formation energies have the Fermi level at the method's own valence edge, and exchange atoms with O₂ molecules. They leave out what the glass itself gained, where undoing the defect shows a gain. That as first relaxed is of the vacancy where it was made, with no search. An atom's spin or share is that in its Voronoi cell.", "charges_tried": ["+2", "+1", "0", "−1", "−2"], "site": "3 of 6", "place_angstrom": [1.64, 11.87, 4.22], "bonds_of_the_O_that_was_there_in_r2scan": "Si at 1.61, La at 2.39, La at 2.53 Å", "the_host_cells_atoms_by_number_of_bonds_in_r2scan": {"La": {"6": 5, "7": 5, "8": 8, "9": 2}, "O": {"2": 6, "3": 41, "4": 23}, "Si": {"4": 20}}, "structure_before_relaxing_made_from_the_r2scan_host": {"lattice_angstrom": [[11.81, 0.289, 0.08], [0.31, 12.136, 0.123], [0.08, 0.119, 11.095]], "positions_angstrom": {"La1": [2.9, 0.61, 9.01], "La2": [9.07, 11.28, 7.89], "La3": [2.31, 6.81, 6.13], "La4": [4.66, 9.2, 4.37], "La5": [11.25, 7.56, 8.66], "La6": [0.6, 5.82, 1.47], "La7": [6.81, 10.69, 10.8], "La8": [9.57, 10.45, 2.65], "La9": [7.9, 5.48, 3.85], "La10": [0.97, 10.53, 6.26], "La11": [8.56, 6.99, 11.6], "La12": [9.14, 1.71, 4.58], "La13": [5.06, 5.18, 8.79], "La14": [9.19, 1.2, 11.03], "La15": [0.87, 11.96, 1.95], "La16": [0.75, 3.51, 7.18], "La17": [2.43, 9.13, 9.3], "La18": [5.68, 0.38, 2.59], "La19": [8.43, 3.97, 7.58], "La20": [3.41, 3.12, 1.04], "O21": [3.61, 7.03, 4.22], "O22": [7.1, 0.71, 9.63], "O23": [8.94, 7.86, 9.38], "O24": [3.94, 8.6, 0.26], "O25": [6.65, 7.6, 4.76], "O26": [5.0, 1.09, 6.69], "O27": [6.82, 0.6, 4.6], "O28": [8.92, 9.14, 4.76], "O29": [3.34, 6.92, 8.65], "O30": [2.51, 10.79, 0.04], "O31": [4.67, 9.29, 6.69], "O32": [6.91, 8.97, 8.21], "O33": [2.03, 9.01, 4.79], "O34": [6.86, 9.89, 3.4], "O35": [3.17, 5.23, 2.19], "O36": [11.98, 10.16, 3.12], "O37": [2.94, 4.69, 10.07], "O38": [4.77, 1.83, 10.42], "O39": [10.56, 5.8, 10.9], "O40": [9.24, 3.58, 9.91], "O41": [4.37, 11.6, 4.32], "O42": [10.91, 11.25, 0.69], "O43": [5.34, 5.19, 3.84], "O44": [10.7, 5.78, 3.21], "O45": [1.29, 7.5, 2.7], "O46": [10.44, 9.49, 6.88], "O47": [10.03, 0.85, 8.82], "O48": [5.5, 2.84, 2.14], "O49": [9.65, 4.89, 5.37], "O50": [5.05, 7.22, 2.17], "O51": [1.03, 3.55, 1.19], "O52": [6.73, 11.1, 6.85], "O53": [10.39, 2.67, 6.82], "O54": [5.1, 10.7, 8.98], "O55": [7.32, 4.92, 1.54], "O56": [7.09, 2.51, 0.25], "O57": [8.72, 7.52, 6.82], "O58": [2.34, 10.97, 8.01], "O59": [1.3, 5.56, 8.09], "O60": [6.45, 3.23, 8.85], "O61": [10.83, 12.27, 6.54], "O62": [1.3, 6.91, 10.31], "O63": [0.58, 4.98, 5.29], "O64": [9.18, 10.7, 10.1], "O65": [11.88, 3.7, 9.9], "O66": [11.14, 1.9, 0.81], "O67": [4.91, 10.83, 1.3], "O68": [2.7, 1.45, 5.34], "O69": [0.65, 1.19, 7.76], "O70": [4.4, 5.44, 6.44], "O71": [7.17, 6.17, 8.38], "O72": [11.66, 9.65, 9.78], "O73": [9.96, 8.83, 0.77], "O74": [7.87, 11.76, 1.43], "O75": [10.86, 7.32, 5.41], "O76": [6.65, 8.42, 11.42], "O77": [1.23, 8.38, 7.42], "O78": [2.95, 1.18, 2.58], "O79": [3.14, 2.72, 7.54], "O80": [4.57, 3.16, 5.2], "O81": [2.78, 9.71, 2.43], "O82": [7.78, 1.22, 6.79], "O83": [5.24, 6.3, 10.8], "O84": [10.06, 0.36, 3.17], "O85": [8.05, 2.83, 2.81], "O86": [6.83, 4.41, 5.77], "O87": [8.32, 7.65, 2.77], "O88": [1.84, 1.67, 10.84], "O89": [10.46, 5.19, 8.32], "Si90": [5.71, 10.0, 7.66], "Si91": [2.77, 0.45, 4.03], "Si92": [7.58, 8.55, 3.9], "Si93": [3.86, 2.16, 6.22], "Si94": [6.98, 3.34, 1.68], "Si95": [10.54, 10.11, 10.84], "Si96": [2.23, 5.96, 9.38], "Si97": [3.55, 10.04, 1.01], "Si98": [6.31, 2.08, 9.98], "Si99": [10.89, 1.29, 7.54], "Si100": [7.85, 7.6, 8.21], "Si101": [5.18, 7.51, 0.56], "Si102": [0.5, 2.51, 0.08], "Si103": [10.47, 4.58, 9.84], "Si104": [1.49, 8.96, 3.25], "Si105": [4.2, 6.11, 3.05], "Si106": [10.94, 5.74, 4.8], "Si107": [9.76, 8.39, 5.94], "Si108": [5.27, 4.61, 5.38], "Si109": [6.45, 0.54, 6.17]}}, "gap_in_hse06_ev": 5.94, "gap_in_r2scan_ev": 4.68, "levels": [{"charges": "+2/+1", "above_valence_edge_in_hse06_ev": 5.15, "below_conduction_edge_in_hse06_ev": 0.79, "above_valence_edge_in_r2scan_ev": 4.22}, {"charges": "+1/0", "above_valence_edge_in_hse06_ev": 2.54, "below_conduction_edge_in_hse06_ev": 3.4, "above_valence_edge_in_r2scan_ev": 1.81}, {"charges": "0/−1", "above_valence_edge_in_hse06_ev": 5.32, "below_conduction_edge_in_hse06_ev": 0.62, "above_valence_edge_in_r2scan_ev": 4.41, "notes_on_hse06": ["Here a carrier lies mainly on the film's atoms beyond the defect's first neighbours at charge −1, in a trap that the film has anyway or that the defect made, or the defect has moved."]}, {"charges": "−1/−2", "above_valence_edge_in_hse06_ev": 5.97, "below_conduction_edge_in_hse06_ev": -0.04, "above_valence_edge_in_r2scan_ev": 5.04, "notes_on_hse06": ["Here it lies above the conduction edge, so charge −2 is at best metastable.", "Here a carrier lies mainly on the film's atoms beyond the defect's first neighbours at charge −1, in a trap that the film has anyway or that the defect made, or the defect has moved."]}, {"charges": "+2/0", "above_valence_edge_in_hse06_ev": 3.85, "below_conduction_edge_in_hse06_ev": 2.09, "above_valence_edge_in_r2scan_ev": 3.01}], "vertical_levels": [{"from_charge": "+1", "to_charge": "+2", "above_valence_edge_in_hse06_ev": 0.76, "below_conduction_edge_in_hse06_ev": 5.18}, {"from_charge": "+1", "to_charge": "0", "above_valence_edge_in_hse06_ev": 4.78, "below_conduction_edge_in_hse06_ev": 1.16}, {"from_charge": "0", "to_charge": "+1", "above_valence_edge_in_hse06_ev": 0.07, "below_conduction_edge_in_hse06_ev": 5.86}, {"from_charge": "−2", "to_charge": "−1", "above_valence_edge_in_hse06_ev": 2.31, "below_conduction_edge_in_hse06_ev": 3.63}], "u_by_charge_in_hse06_ev": {"+1": -2.61}, "neutral_formation_energy_as_first_relaxed_in_hse06_ev": 5.61, "neutral_formation_energy_as_first_relaxed_in_r2scan_ev": 5.79, "states_in_hse06": [{"charge": "+2", "unpaired_electrons": 0, "lowest_of_the_charges_tried_at_fermi_levels": "below 3.85 eV", "formation_energy_in_hse06_ev": -2.86, "formation_energy_in_r2scan_ev": -0.98, "correction_included_in_hse06_ev": 0.35, "O_atoms_that_moved_over_1.2_angstrom_and_may_have_moved_the_defect": 2, "unpaired_electrons_tried_in_either_method": [0], "starts": {"HSE06": 1, "r²SCAN": 13}, "largest_force_ev_per_angstrom": 0.025, "relaxed_positions_of_atoms_that_moved_over_0.15_angstrom": {"La4": [4.87, 9.13, 4.41], "La6": [0.75, 5.88, 1.45], "La7": [6.91, 10.57, 10.77], "La9": [7.7, 5.43, 3.93], "La10": [0.96, 10.53, 6.6], "La15": [0.84, 12.07, 1.65], "La17": [2.43, 9.07, 9.49], "La18": [5.88, 0.39, 2.49], "O21": [3.45, 7.1, 4.18], "O26": [4.99, 1.04, 6.5], "O27": [6.94, 0.48, 4.53], "O28": [9.09, 9.08, 4.71], "O30": [2.54, 10.75, 0.22], "O33": [1.96, 9.09, 4.93], "O34": [7.03, 9.79, 3.35], "O35": [3.05, 5.34, 2.17], "O36": [13.64, 11.72, 4.02], "O41": [4.51, 11.55, 4.1], "O43": [5.16, 5.18, 3.9], "O44": [11.17, 6.12, 3.24], "O45": [0.4, 9.68, 2.69], "O47": [9.92, 0.93, 8.7], "O49": [9.68, 4.99, 5.11], "O51": [1.0, 3.67, 1.06], "O58": [2.36, 10.94, 8.25], "O68": [2.63, 1.14, 5.22], "O69": [0.57, 1.1, 7.63], "O70": [4.24, 5.36, 6.48], "O75": [11.0, 7.33, 5.6], "O78": [2.78, 1.13, 2.48], "O79": [3.01, 2.46, 7.43], "O80": [4.28, 3.12, 5.11], "O81": [3.07, 9.58, 2.56], "O84": [10.26, 0.33, 3.14], "O85": [7.97, 2.68, 2.78], "O86": [6.63, 4.29, 5.8], "O87": [8.42, 7.46, 2.82], "Si91": [2.86, 0.29, 3.84], "Si92": [7.75, 8.47, 3.89], "Si93": [3.73, 1.97, 6.09], "Si97": [3.69, 10.04, 1.09], "Si104": [1.74, 9.79, 3.52], "Si108": [5.07, 4.5, 5.41]}}, {"charge": "+1", "unpaired_electrons": 1, "carriers": "on or beside the defect", "formation_energy_in_hse06_ev": 2.3, "formation_energy_in_r2scan_ev": 3.24, "correction_included_in_hse06_ev": 0.07, "atoms_with_most_spin": [{"atom": "Si91", "spin": 0.56, "from_where_the_vacancy_was_made_angstrom": 1.6, "bonds": "O at 1.61, O at 1.61, O at 1.64 Å"}], "other_minima": [{"uncorrected_energy_over_this_in_hse06_ev": -0.26, "unpaired_electrons": 1, "carriers": "some trapped elsewhere in the film"}], "unpaired_electrons_tried_in_either_method": [1], "starts": {"HSE06": 3, "r²SCAN": 21}, "largest_force_ev_per_angstrom": 0.042, "relaxed_positions_of_atoms_that_moved_over_0.15_angstrom": {"La8": [9.66, 10.56, 2.7], "La9": [7.74, 5.44, 3.9], "La10": [0.99, 10.44, 6.43], "La15": [0.9, 12.06, 1.78], "La17": [2.34, 9.05, 9.46], "La18": [5.85, 0.39, 2.51], "O26": [5.05, 1.06, 6.51], "O27": [6.97, 0.52, 4.53], "O36": [12.17, 10.47, 3.23], "O41": [4.51, 11.6, 4.15], "O45": [1.2, 7.72, 2.66], "O58": [2.33, 10.88, 8.16], "O68": [2.64, 1.19, 5.29], "O70": [4.24, 5.36, 6.45], "O72": [11.65, 9.54, 9.89], "O73": [9.85, 8.92, 0.85], "O78": [2.71, 1.12, 2.52], "O79": [3.08, 2.51, 7.47], "O80": [4.33, 3.13, 5.11], "O81": [2.93, 9.76, 2.49], "O84": [10.15, 0.48, 3.13], "O86": [6.66, 4.32, 5.82], "O87": [8.33, 7.5, 2.8], "Si91": [2.84, 0.32, 3.91], "Si93": [3.79, 2.01, 6.13], "Si104": [1.57, 9.11, 3.28], "Si108": [5.11, 4.53, 5.39]}}, {"charge": "0", "unpaired_electrons": 0, "carriers": "on or beside the defect", "lowest_of_the_charges_tried_at_fermi_levels": "above 3.85 eV and below 5.32 eV", "formation_energy_in_hse06_ev": 4.84, "formation_energy_in_r2scan_ev": 5.05, "O_atoms_that_moved_over_1.2_angstrom_and_may_have_moved_the_defect": 1, "shortest_new_or_shortened_unbridged_contacts_between_the_films_cations": ["Si91–Si93 at 2.35 Å"], "other_minima": [{"uncorrected_energy_over_this_in_hse06_ev": 0.77, "unpaired_electrons": 0}], "unpaired_electrons_tried_in_either_method": [0, 2], "starts": {"HSE06": 2, "r²SCAN": 20}, "largest_force_ev_per_angstrom": 0.018, "relaxed_positions_of_atoms_that_moved_over_0.15_angstrom": {"La15": [0.83, 12.06, 2.15], "O26": [5.05, 1.09, 6.52], "O36": [12.01, 10.29, 3.26], "O45": [1.25, 7.64, 2.58], "O68": [1.43, -0.05, 4.35], "O70": [4.27, 5.34, 6.46], "O72": [11.65, 9.56, 9.92], "O73": [9.83, 8.91, 0.87], "O79": [2.89, 2.34, 7.14], "O80": [4.38, 3.14, 5.04], "O86": [6.7, 4.33, 5.81], "Si91": [2.92, 0.53, 4.12], "Si93": [3.76, 1.89, 5.85], "Si108": [5.14, 4.52, 5.38]}}, {"charge": "−1", "unpaired_electrons": 1, "carriers": "some trapped elsewhere in the film", "lowest_of_the_charges_tried_at_fermi_levels": "above 5.32 eV", "formation_energy_in_hse06_ev": 10.15, "formation_energy_in_r2scan_ev": 9.46, "correction_included_in_hse06_ev": 0.17, "O_atoms_that_moved_over_1.2_angstrom_and_may_have_moved_the_defect": 1, "shortest_new_or_shortened_unbridged_contacts_between_the_films_cations": ["Si91–Si93 at 2.36 Å"], "atoms_with_most_spin": [{"atom": "La12", "spin": 0.34, "from_where_the_vacancy_was_made_angstrom": 4.4, "bonds": "O at 2.21, O at 2.45, O at 2.56, O at 2.57, O at 2.75, O at 2.82 Å"}, {"atom": "La8", "spin": 0.15, "from_where_the_vacancy_was_made_angstrom": 4.5, "bonds": "O at 2.33, O at 2.44, O at 2.50, O at 2.54, O at 2.55, O at 2.56, O at 2.79 Å"}], "other_minima": [{"uncorrected_energy_over_this_in_hse06_ev": 0.15, "unpaired_electrons": 1}], "unpaired_electrons_tried_in_either_method": [1], "starts": {"HSE06": 3, "r²SCAN": 36}, "largest_force_ev_per_angstrom": 0.019, "relaxed_positions_of_atoms_that_moved_over_0.15_angstrom": {"La8": [9.56, 10.58, 2.77], "La9": [7.89, 5.3, 3.87], "La12": [9.07, 1.53, 4.63], "La15": [0.82, 12.07, 2.14], "O27": [6.63, 0.71, 4.59], "O28": [9.03, 8.94, 4.65], "O34": [6.96, 9.76, 3.35], "O36": [12.02, 10.29, 3.33], "O37": [3.01, 4.65, 9.94], "O45": [1.25, 7.64, 2.58], "O66": [11.23, 1.86, 0.68], "O68": [1.42, -0.01, 4.35], "O69": [0.58, 1.22, 7.92], "O72": [11.64, 9.54, 9.94], "O73": [9.8, 8.87, 0.88], "O75": [11.0, 7.32, 5.5], "O79": [2.82, 2.41, 7.1], "O80": [4.47, 3.11, 5.08], "O84": [10.22, 0.52, 3.03], "O87": [8.24, 7.38, 2.78], "O88": [1.95, 1.79, 10.72], "Si91": [2.93, 0.53, 4.13], "Si92": [7.62, 8.4, 3.88], "Si93": [3.74, 1.9, 5.87]}}, {"charge": "−2", "unpaired_electrons": 0, "carriers": "on or beside the defect", "formation_energy_in_hse06_ev": 16.13, "formation_energy_in_r2scan_ev": 14.5, "correction_included_in_hse06_ev": 0.49, "O_atoms_that_moved_over_1.2_angstrom_and_may_have_moved_the_defect": 1, "other_minima": [{"uncorrected_energy_over_this_in_hse06_ev": -0.36, "unpaired_electrons": 0, "carriers": "some trapped elsewhere in the film"}], "unpaired_electrons_tried_in_either_method": [0], "starts": {"HSE06": 2, "r²SCAN": 32}, "largest_force_ev_per_angstrom": 0.033, "relaxed_positions_of_atoms_that_moved_over_0.15_angstrom": {"La2": [9.12, 11.39, 7.57], "La7": [7.01, 10.65, 10.83], "La8": [9.6, 10.73, 2.94], "La9": [7.91, 5.31, 3.89], "La10": [0.89, 10.4, 6.26], "La19": [8.52, 3.55, 7.63], "O27": [6.61, 0.78, 4.53], "O28": [9.08, 8.83, 4.6], "O32": [7.04, 9.16, 8.18], "O34": [7.0, 9.77, 3.36], "O36": [12.08, 10.37, 3.32], "O45": [1.2, 7.68, 2.61], "O47": [9.79, 1.16, 8.66], "O53": [10.63, 2.38, 6.6], "O61": [9.55, 11.66, 5.25], "O64": [9.3, 10.84, 9.97], "O65": [11.93, 3.87, 9.9], "O66": [11.21, 1.89, 0.56], "O68": [2.64, 1.34, 5.25], "O69": [0.66, 1.32, 8.22], "O71": [7.05, 6.39, 8.52], "O72": [11.62, 9.43, 10.01], "O73": [9.59, 8.99, 0.84], "O75": [10.93, 7.17, 5.59], "O79": [3.02, 2.66, 7.45], "O82": [7.66, 1.39, 6.75], "O83": [5.08, 6.25, 10.86], "O84": [10.29, 0.68, 2.82], "O85": [8.01, 2.96, 2.89], "O87": [8.22, 7.35, 2.73], "O88": [1.95, 1.79, 10.8], "Si91": [2.64, 0.29, 3.93], "Si92": [7.65, 8.39, 3.83], "Si99": [11.07, 1.08, 7.62], "Si109": [6.37, 0.65, 6.1]}}]}